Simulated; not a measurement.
{"formula": "La3Ga5SnO14", "space_group": "P321", "property": "point defect", "of": {"defect": "Cr on Sn's site"}, "method": {"name": "r²SCAN supercell at one k-point, searched from several starting structures in PBEsol, corrected for its size, and set against HSE06's band edges", "program": "VASP 6.6.1, with our DFT code for the band edges and the permittivity, and pydefect 0.10.1 for the correction", "known_error": "Twenty-nine levels of Ti to Cu, nearly all in tetrahedral semiconductors, were 0.2 eV from measured ones on average, but both in gaps of over 3.5 eV were 0.8 too high; formation energies were 0.5 eV off for Schottky and Frenkel pairs, nearly all in halides, and a like calculation of neutral oxygen vacancies was 0.8 eV off."}, "notes": ["The remaining notes are on the crystal's structure and ground state.", "The gap in r²SCAN is typically 20 to 30% too narrow, by our tests."], "caution": "Some of these results are doubtful; see the notes after them.", "structure": {"cell": {"a": 8.281, "c": 5.167}, "sites": [["La", "3e", 0.4279, 0, 0], ["Ga", "2d", "1/3", "2/3", 0.4697], ["Ga", "3f", 0.7558, 0, 0.5], ["Sn", "1a", 0, 0, 0], ["O", "2d", "1/3", "2/3", 0.8191], ["O", "6g", 0.0828, 0.2266, 0.7585], ["O", "6g", 0.147, 0.6886, 0.3049]], "relaxed_in": "r²SCAN", "starting_structure": "a measured one from the Crystallography Open Database"}, "values": {"host_band_gap_eV": 5.18, "stable_charges": [2, 1, 0, -1], "transition_levels": [{"charges": "+2/+1", "above_valence_band_eV": 1.33, "below_conduction_band_eV": 3.85}, {"charges": "+1/0", "above_valence_band_eV": 1.77, "below_conduction_band_eV": 3.4}, {"charges": "0/-1", "above_valence_band_eV": 2.65, "below_conduction_band_eV": 2.53}], "formation_energy_with_fermi_level_at_valence_band_top_eV": {"+2": -2.8, "+1": -1.47, "0": 0.3, "-1": 2.95}, "formation_energy_with_fermi_level_in_mid_gap_eV": 0.3, "growth_for_these_energies": {"favours_the_defect": "most", "chemical_potentials_from_elements_at_0_K_eV": {"Cr": -4.52, "Sn": -3.55}, "in_equilibrium_with": ["solid Ga₂O₃ from the Materials Project", "solid La₃Ga₅O₁₂ from the Materials Project", "solid LaCrO₃ from the Materials Project", "solid La₂CrO₆ from the Materials Project"]}, "unpaired_electrons": {"+2": 0, "+1": 1, "0": 2, "-1": 3}, "capture_of_a_carrier": {"charge_before": -1, "captures": "hole", "zero_phonon_line_eV": 2.65, "relaxation_energy_eV": 1.03, "mean_phonon_energy_meV": 63, "huang_rhys_factor": 16.3, "classical_barrier_to_nonradiative_capture_eV": 0.63, "emission_peak_if_radiative_eV": 1.61, "emission_width_at_300_K_eV": 0.66}}, "ground_state": {"method": "r²SCAN", "program": "our DFT code", "energy_above_hull_meV_per_atom": 0, "magnetic_order": "none"}, "notes_on_the_results": {"notes": ["By its imaginary polar vibration the perfect crystal would distort at 0 K, and these numbers are for the undistorted form.", "Charges from +2 to −2 were calculated, in a supercell of 69 atoms whose images lie 9.8 Å apart. There, at one mean-value k-point, away from Γ, VASP relaxed 30 defect structures with PBEsol, and then, with r²SCAN, the best at each charge that the defect held. A relaxation stops, often at its first step in the second functional, once it is predicted to gain under 4 meV more in the first or 8 meV in the second, and that gain is counted. One that runs out of steps may have up to 50 meV left. The size correction (after Kumagai and Oba) uses a static permittivity taken as 19 to 112 by axis. In our DFT code's perturbation theory with r²SCAN a polar vibration is imaginary, at 20i cm⁻¹, so the crystal has no static permittivity of its own, and that vibration is taken as real and very soft.", "Aligned by the mean electrostatic potential, HSE06's valence-band top lies 0.77 eV below r²SCAN's, and its conduction-band bottom 0.30 eV above r²SCAN's, whose gap is 4.11 eV with the supercell's settings. These values leave out spin–orbit coupling, which hardly changes the ground state's gap. Unless it is said below, a deep level stays put while those edges move, so its depth changes by that edge's shift.", "At a charge of +2, it has 6 O at 1.84 Å, where Sn had 6 O at 2.06 Å. At a charge of +1, with one unpaired electron and 79% of the atoms' spin on one Cr, it has 6 O at 1.82 to 1.97 Å, where Sn had 6 O at 2.06 Å. At a charge of 0, with two unpaired electrons and 90% of the atoms' spin on one Cr, it has 6 O at 1.85 to 2.00 Å, where Sn had 6 O at 2.06 Å. At a charge of −1, with three unpaired electrons and 97% of the atoms' spin on one Cr, it has 6 O at 2.01 Å, where Sn had 6 O at 2.06 Å.", "At a charge of −1 the defect can capture a hole from the valence-band top, which frees 2.65 eV. The atoms then move, by 2.2 amu^½ Å in mass-weighted distance, and give 1.03 eV to phonons, so the emission peaks at 1.61 eV. Of that relaxation, 0.45 eV is the correction for the cell's size, mostly for the ions' polarisation beyond it. The motion and its forces are only those within the cell. By the forces that set off that motion, the phonons' mean energy is 63 meV, and so the Huang–Rhys factor is 16. That makes the band 0.60 eV wide at half its height in the cold, and 0.66 eV at 300 K. The two states' parabolas cross 0.63 eV up, which is the classical barrier to capture without light. Any error in HSE06's gap passes into these energies. Stiff modes rule the phonons' mean energy, so the Huang–Rhys factor is a lower bound. This isn't the light of a transition within Cr's own d or f shells, which wasn't calculated. The hole is taken from its band's edge, though by this method it first traps itself in this crystal, by 0.78 eV, which would lower the zero-phonon line by as much. In our tests in GaN, this method's emission peaks were 0.15 to 0.9 eV too low.", "At a charge of 0 and −2 at least one starting structure didn't settle, or rearranged the whole cell, and is left out. Where Cr has a partly filled d or f shell, its levels are less sure, since r²SCAN misplaces such a shell.", "O₂ is taken as no richer than at 1000 K and 1 bar, and all else is at 0 K. With the Fermi level less than 1.47 eV above the valence-band top, or less than 2.23 eV below the conduction-band bottom, its energy is below zero, so it would form until it had pushed the Fermi level back.", "Only the nearest neighbours are listed, so longer bonds may be left out. HSE06 often makes so wide a gap too narrow, by a few tenths of an eV or, in the widest, by over 2 eV, so levels may lie further from one edge or both than is given, and one just inside the true gap may be missed. The edges' error also passes into the formation energies of charged states, and of those with a shallow or localised carrier."]}, "run_times": {"this_property": ["Our DFT code, r²SCAN single point (23 atoms, 36 k-points): 14 s on 4 vCPUs (AMD EPYC).", "Our DFT code, HSE06 single point with band energies (23 atoms, 36 k-points, bands at 1 k-point): 1.8 min on 16 vCPUs (AMD EPYC).", "Our DFT code, r²SCAN single point with band energies (23 atoms, 72 k-points, bands at 4 k-points): 20 s on 4 vCPUs (AMD EPYC).", "Our DFT code, r²SCAN DFPT Γ-point phonons, permittivity and Born charges with their ground state (23 atoms, 36 k-points, further k-points of its own for the field's response): 80 s on 16 vCPUs (AMD EPYC).", "pydefect, finite-size charge corrections, 21 runs: 2 to 4 s each on 4 vCPUs, summing to 60 s.", "Its runs, timed or not, include those on the perfect crystal, and any on an element, but not those behind its hull of competing phases."]}}